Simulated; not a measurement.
{"formula": "TlSc2I6", "space_group": "C2/m", "property": "band gap", "method": {"name": "HSE06, without phonons or spin–orbit coupling, but for the values that name the coupling", "program": "dft", "known_error": "We have no test on such magnets, and in our tests on 44 magnetic insulators of 3d metals HSE06 missed the measured gap by 0.7 eV on average."}, "notes": ["Whether the gap is direct is judged in the zone of the magnetic cell, which is twice as large as the crystal's primitive cell and folds its bands.", "That is with the moments along c, and is only an estimate, since a magnet's band edges may be other states in the two methods.", "The remaining notes are on the crystal's structure and ground state.", "r²SCAN+rVV10 can choose the wrong magnetic order, or give one to a crystal that really has none."], "caution": "The crystal's structure or ground state is in some doubt; see the notes after the results.", "structure": {"cell": {"a": 7.451, "b": 12.602, "c": 7.697, "beta": 91.35}, "sites": [["Tl", "2a", 0, 0, 0], ["Sc", "4h", 0, 0.3481, 0.5], ["I", "4i", 0.3691, 0, 0.7437], ["I", "8j", 0.1746, 0.1791, 0.2875]], "relaxed_in": "r²SCAN+rVV10", "starting_structure": "a calculated one from the Alexandria database"}, "values": {"band_gap_eV": 1.14, "gap_type": "indirect, but nearly direct", "least_direct_gap_eV": 1.17, "band_gap_with_spin_orbit_eV": 1.1, "sizes_of_the_largest_moments_within_atomic_spheres_μB": {"Sc": 0.34}}, "ground_state": {"method": "r²SCAN+rVV10", "program": "dft", "energy_above_hull_meV_per_atom": 70, "band_gap_eV": 0.51, "band_gap_with_spin_orbit_eV": 0.47, "magnetic_order": "antiferromagnetic", "kind_of_order_is_decided_in_this_method": false}, "notes_on_the_results": {"notes": ["The gap with spin–orbit coupling is HSE06's, less the 0.04 eV that the coupling takes from the gap in r²SCAN+rVV10 on this structure.", "The coupling changes the ground state's gap by at most a third, and on average narrows its direct gaps by under a third of the least one, so the bands are taken not to be inverted by it.", "The remaining notes are on the crystal's structure and ground state.", "The crystal's relaxation began in space group P-31m with 9 atoms in the primitive cell, and didn't keep that symmetry.", "The magnetic order is undecided, since the lowest states are too close to rank with confidence.", "The ground state's band edges weren't searched for again with spin–orbit coupling, so its gap with that may be too wide."]}, "run_times": {"this_property": ["HSE06 single point with band energies (18 atoms, 12 k-points, bands at 6 k-points, spin-polarised): 63 s on 32 vCPUs (Intel Xeon)."]}}